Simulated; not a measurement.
{"formula": "HoMnO3", "space_group": "Pnma", "property": "band gap", "method": {"name": "HSE06, without phonons or spin–orbit coupling", "program": "our DFT code", "known_error": "In our tests on 44 magnetic insulators of 3d metals, HSE06 missed the measured gap, mostly an edge of absorption, by 0.7 eV on average, and was usually too wide."}, "notes": ["HSE06's band edges were sought on its k-mesh, at points where the ground state's bands lie at or near their edges, and where its own levels pointed to a narrower gap. So a place that symmetry doesn't fix is usually taken from those bands, and is only rough.", "Real 4f levels can lie within the gap, and absorb light below it.", "HSE06 can hold up moments and open a false gap in a compound that is really a metal, as many with one d electron or a mixed valence are.", "Coordinates of k are in the reciprocal axes of the conventional cell.", "The remaining notes are on the crystal's structure and ground state.", "A real form can lie above another if it is made at high pressure or temperature. DFT can also misrank two forms, as r²SCAN puts rutile above anatase, and hcp Co above bcc.", "Ho is calculated as trivalent, with its 4f electrons held in the core, so their moment and levels are left out. Its PAW file is pslibrary's, regenerated with an added f projector that was set by agreement with VASP.", "r²SCAN+U can choose the wrong magnetic order, or give one to a crystal that really has none."], "values": {"band_gap_eV": 1.93, "gap_type": "direct", "valence_top_at": "near k = (0, 0, 0.2)", "conduction_bottom_at": "near k = (0, 0, 0.2)", "least_direct_gap_eV": 1.93, "sizes_of_the_largest_moments_within_atomic_spheres_μB": {"Mn": 3.32}}, "measured": ["Measured on HoMnO3 (P63cm): optical gap 1.35 eV (powder, absorption edge).", "Measured on HoMnO3 (hexagonal YMnO3 type, P63cm): ordered moment 3.5 μB (for Mn, neutron diffraction).", "Measured on HoMnO3 (P63cm): ordered moment 3.1 μB (for Mn, roughly, at 2 K, by neutron diffraction, on a powder)."], "structure": {"cell": {"a": 5.815, "b": 7.357, "c": 5.244}, "sites": [["Ho", "4c", 0.0848, 0.25, 0.4811], ["Mn", "4a", 0, 0, 0], ["O", "4c", 0.4588, 0.25, 0.6182], ["O", "8d", 0.1725, 0.5558, 0.7001]], "relaxed_in": "r²SCAN+U (U = 1.7 eV on Mn)", "starting_structure": "a calculated one from the Materials Project"}, "ground_state": {"method": "r²SCAN+U", "program": "our DFT code", "energy_above_hull_meV_per_atom": 13, "band_gap_eV": 0.54, "magnetic_order_without_4f_moments": "ferromagnetic"}, "notes_on_the_results": {"notes": ["Both edges belong to the majority spin.", "The remaining notes are on the crystal's structure and ground state.", "The crystal lies 13 meV per atom above another structure of this formula, a measured one (COD 4002323) in space group P6_3cm.", "The gap depends on the magnetic order: on the k-points of the final runs in r²SCAN+U, an order with opposed spins at +4.0 meV per Mn has a gap about 0.8 eV wider than the given order's."]}, "run_times": {"this_property": ["Our DFT code, HSE06 single point with band energies (20 atoms, 36 k-points, bands at 7 k-points, spin-polarised): 6.3 min on 16 vCPUs (AMD EPYC)."]}}